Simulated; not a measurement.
{"material": "amorphous Hf₅₅Ta₄₅ oxide", "nominal_atomic_percent": {"Hf": 17.05, "O": 68.99, "Ta": 13.95}, "how_its_cells_were_made": "The learned potential PET-MAD-S 1.6 cooled 6 melts of about 100 atoms (starting temperature 4400 to 4500 K) at 98 to 99 K/ps, with its pressure corrected to DFT's, to 45% of their starting temperature, and then to 300 K in a few ps. VASP, in r²SCAN+rVV10 without spin, then relaxed each glass's atoms and volume at 0 K. Springs kept the hot anions from pairing. So fast a quench leaves more disorder than a real glass has, and the composition may really crystallise or unmix.", "cell": "Number 4 of 6. One cell's values scatter about the glass's.", "atoms_in_the_cell": {"Hf": 17, "O": 69, "Ta": 14}, "structure": {"method": "A learned potential's quench, last relaxed in r²SCAN+rVV10 by our DFT code.", "cubic_cell_side_angstrom": 10.929, "positions_angstrom": {"Hf": [[8.92, 4.1, 4.65], [2.46, 10.86, 9.26], [2.04, 2.99, 8.81], [2.51, 3.03, 2.13], [0.4, 5.52, 2.34], [5.85, 4.95, 5.75], [2.46, 5.86, 7.59], [10.84, 7.2, 5.28], [5.73, 6.83, 2.25], [4.69, 5.27, 10.55], [4.07, 9.51, 3.88], [10.79, 2.35, 0.2], [2.24, 1.32, 5.8], [9.78, 10.43, 5.42], [4.9, 9.17, 10.88], [7.91, 5.46, 10.83], [7.09, 1.21, 4.89]], "O": [[8.1, 9.8, 8.97], [1.66, 1.65, 10.32], [9.95, 8.26, 10.24], [10.13, 5.75, 4.18], [8.15, 0.35, 6.56], [9.51, 1.79, 1.81], [6.36, 9.25, 6.47], [8.34, 9.71, 1.42], [3.27, 4.64, 9.06], [0.35, 8.9, 1.17], [6.08, 5.14, 1.22], [5.93, 3.89, 7.51], [9.04, 5.52, 9.19], [5.45, 9.05, 1.98], [6.0, 6.85, 6.65], [1.28, 6.75, 9.0], [9.76, 6.12, 1.17], [1.75, 1.19, 7.81], [9.32, 3.83, 6.68], [1.92, 2.32, 4.05], [2.95, 8.7, 10.42], [7.52, 7.27, 0.93], [5.11, 5.6, 3.91], [8.11, 10.44, 4.1], [6.86, 3.26, 5.06], [3.18, 10.78, 5.1], [1.02, 1.62, 1.87], [6.34, 5.35, 9.62], [3.98, 8.19, 5.47], [1.83, 6.66, 5.79], [4.73, 7.13, 0.4], [5.65, 10.72, 3.98], [3.89, 10.92, 10.67], [3.96, 1.55, 2.0], [3.54, 2.62, 6.77], [10.64, 3.65, 3.39], [6.07, 0.08, 0.71], [4.0, 2.09, 9.34], [6.77, 7.93, 3.75], [6.4, 2.61, 0.42], [10.49, 6.35, 7.04], [9.85, 8.11, 3.05], [6.32, 1.14, 8.91], [9.05, 8.35, 5.79], [8.84, 3.62, 0.19], [3.45, 9.91, 7.74], [0.48, 9.15, 5.04], [7.99, 4.2, 2.81], [9.06, 1.98, 4.47], [7.73, 5.81, 5.27], [2.47, 9.78, 2.71], [2.43, 4.87, 3.22], [0.96, 3.98, 1.11], [0.93, 9.69, 9.53], [1.54, 6.56, 0.87], [1.3, 7.21, 3.48], [3.92, 7.11, 8.27], [5.63, 9.25, 8.94], [0.26, 1.03, 5.42], [5.72, 0.98, 6.47], [6.99, 1.42, 2.75], [10.32, 10.19, 7.42], [1.24, 4.24, 7.35], [3.88, 7.5, 3.05], [0.1, 3.52, 9.4], [3.85, 3.57, 0.58], [9.96, 0.77, 10.05], [10.61, 10.74, 3.3], [3.82, 5.29, 5.99]], "Ta": [[7.31, 7.7, 5.49], [4.77, 1.69, 0.34], [4.6, 8.49, 7.29], [10.91, 1.77, 3.54], [3.17, 6.25, 4.33], [6.88, 10.4, 2.41], [10.23, 4.75, 7.98], [1.27, 7.84, 10.52], [5.13, 2.29, 7.74], [0.77, 9.17, 3.03], [9.32, 8.06, 1.24], [7.89, 2.79, 1.66], [9.98, 10.06, 9.21], [6.88, 10.62, 7.87]]}}, "density": {"method": "The volume that VASP's r²SCAN+rVV10 gave after the learned potential's quench.", "known_error": "It was 4% from the measured density (root mean square) in 45 oxide glasses and dense films.", "g_per_cm3": 8.49}, "thermal_conductivity": {"method": "Calculated by the harmonic theory of Allen and Feldman, in r²SCAN+rVV10 without spin, by our plane-wave PAW DFT code. That relaxed the cell's atoms again at its volume, to 0.003 eV/Å, and found its force constants by perturbation theory, at 500 eV and Γ. They were interpolated to 4×4×4 wavevectors, with the long-ranged forces of the Born charges. A mode's diffusivity sums its couplings to the others by the heat flux, and we gave that sum's delta function a Gaussian's standard deviation of 1.1 meV, which is four spacings of the lower half of the modes. The modes have Bose–Einstein statistics, and the structure is frozen at every temperature. Anharmonicity, the long free paths of sound waves, any electrons' heat and a film's interfaces are left out.", "known_error": "It usually reads low, and it failed its check on films. For about 55 bulk oxide glasses at room temperature, it gave a median 0.8 of the measured value, and 0.65 to 1.1 for eight in ten. About a quarter of those were measured as diffusivities, which we multiplied by our own heat capacities. For 19 oxide and nitride films the median was 0.8 too, but that range was 0.5 to 1.6, and it predicted the changes between one laboratory's films no better than assuming none. In–Zn and In–Ga–Zn oxides read 0.45 to 0.75, and no oxide of Hf or Zr could be checked. Other temperatures are nearly unchecked, and the cold values can be much lower still, as Si₃N₄'s was at 100 K.", "at_300_k_w_per_m_k": 0.746, "along_x_y_and_z_at_300_k_w_per_m_k": [0.758, 0.758, 0.724], "by_temperature_w_per_m_k": {"100 K": 0.374, "150 K": 0.506, "200 K": 0.61, "250 K": 0.688, "300 K": 0.746, "400 K": 0.822, "500 K": 0.866, "600 K": 0.892}}, "dielectric_response": {"method": "Perturbation theory in r²SCAN+rVV10 by our DFT code, on a shifted 2×2×2 mesh, with the ions' part from the harmonic modes at Γ. One soft mode can dominate that part in a cell.", "known_error": "These weren't themselves checked against measurements. In 356 oxide cells both constants were a median 2% above those of a method in VASP, whose static constant erred by about 25% against measured oxides. That one was 1.6 to 1.8 times too high for five of nine films with much La or Zr, and only 0.4 to 0.6 of the four highest measured constants, those of Nb₂O₅, SrTa₂O₆, LaLuO₃ and a bismuth borate.", "electronic_dielectric_constant": 4.28, "static_dielectric_constant": 17.0, "mean_born_charges_e": {"Hf": 5.17, "O": -2.44, "Ta": 5.73}}, "run_times": ["r²SCAN+rVV10 relaxation, perturbation theory with a field and Allen–Feldman sums in our DFT code (100 atoms): 619 s on 16 vCPUs (AMD EPYC)."]}